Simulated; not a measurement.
{"formula": "GdCd4O(BO3)3", "space_group": "Cm", "property": "phonon spectrum", "method": {"name": "harmonic phonons by finite displacements in r²SCAN", "program": "Our DFT code for the forces and phonopy 4.13 for the interpolation, with our own scripts for the force constants and sums", "known_error": "In our tests of r²SCAN, 11 of 136 crystals with a measured structure had an imaginary mode, and in 7 crystals whose lowest mode was at 20i to 73i cm⁻¹, VASP's lay within 9 cm⁻¹ of it."}, "notes": ["The force constants are from frozen waves at 6 distinct wavevectors, on a superlattice that is at least 7 Å across.", "The LO–TO splitting is from Born charges and ε∞ found by perturbation theory in our DFT code with PBEsol, on the crystal as relaxed in PBEsol, so the longitudinal modes and the highest frequency are less sure than the rest.", "The optical frequencies at Γ are without the shift of the longitudinal modes.", "The zone's boundary is listed only where a wave doubles the cell.", "The dispersion's lines are in the reciprocal axes of the conventional cell, and run from Γ up to the wave that doubles the primitive cell. A point with * is interpolated, which is least sure for the lowest branches, and can make a real mode imaginary. At ζ = 0 the longitudinal modes have their shift for that direction. On a superlattice under 10 Å across, a low mode with * can be off by half or more, as one was in our test of HfVGe. A mode with * that lies below the lowest calculated one may be the interpolation's own error.", "A negative frequency is an imaginary one.", "Wavevectors q are in the reciprocal axes of the conventional cell. After ≡ comes the shortest equivalent one.", "The remaining notes are on the crystal's structure and ground state.", "The gap in r²SCAN is typically 20 to 30% too narrow, by our tests.", "r²SCAN can choose the wrong magnetic order, or give one to a crystal that really has none."], "caution": "Some of these results are doubtful; see the notes after them.", "values": {"has_imaginary_modes": true, "most_imaginary_frequency_cm-1": -41, "most_imaginary_at": "q = (1/2, 1/2, 1/2)", "highest_frequency_cm-1": 1344, "optical_frequencies_at_gamma_cm-1": [-38, 65, 73, 80, 83, 86, 100, 111, 120, 125, 130, 169, 172, 177, 182, 203, 205, 213, 224, 236, 246, 251, 266, 269, 292, 296, 304, 312, 315, 340, 373, 384, 460, 576, 582, 589, 601, 611, 618, 719, 720, 724, 924, 928, 943, 1219, 1227, 1250, 1264, 1295, 1335], "highest_longitudinal_frequency_at_gamma_cm-1": 1339, "frequencies_at_zone_boundary_cm-1": {"q = (1/2, 1/2, 1/2)": [-41, 48, 75, 83, 88, 91, 100, 104, 108, 111, 121, 134, 146, 152, 162, 170, 184, 197, 204, 211, 236, 256, 258, 266, 276, 284, 286, 304, 311, 320, 328, 343, 349, 389, 421, 473, 578, 581, 583, 601, 605, 612, 736, 736, 757, 922, 923, 937, 1213, 1218, 1238, 1240, 1273, 1275], "q = (0, 0, 1/2)": [-13, 69, 72, 86, 89, 91, 98, 111, 111, 120, 123, 127, 133, 153, 164, 167, 179, 193, 202, 208, 223, 240, 261, 264, 285, 286, 297, 301, 313, 320, 334, 339, 358, 384, 422, 474, 577, 579, 582, 606, 607, 608, 735, 737, 757, 921, 925, 936, 1211, 1224, 1237, 1238, 1267, 1279], "q = (1/2, 1/2, 0)": [12, 48, 55, 61, 64, 67, 72, 86, 94, 104, 109, 123, 126, 138, 145, 154, 163, 192, 197, 204, 221, 237, 248, 251, 262, 273, 275, 287, 298, 310, 326, 334, 356, 375, 387, 476, 574, 579, 593, 605, 612, 621, 719, 720, 724, 925, 926, 944, 1223, 1239, 1248, 1298, 1339, 1342], "q = (1, 0, 1/2) ≡ (0, 1, 1/2)": [26, 65, 72, 80, 84, 94, 96, 99, 106, 121, 124, 128, 134, 140, 172, 179, 182, 194, 202, 209, 241, 254, 259, 268, 281, 283, 284, 301, 316, 319, 322, 334, 360, 393, 420, 472, 578, 581, 582, 600, 606, 613, 735, 736, 757, 921, 924, 937, 1207, 1229, 1232, 1239, 1268, 1282], "q = (1, 0, 0) ≡ (0, 1, 0)": [37, 41, 52, 55, 55, 73, 80, 82, 90, 92, 102, 118, 124, 136, 155, 156, 183, 187, 198, 214, 221, 238, 242, 244, 259, 261, 283, 286, 297, 309, 321, 347, 355, 373, 403, 461, 573, 581, 596, 597, 608, 625, 719, 722, 724, 923, 928, 943, 1230, 1245, 1246, 1299, 1321, 1339]}, "dispersion_cm-1": {"(ζ, 0, 0)": {"ζ = 0": [-38, 0, 0, 0, 67, 73, 81, 83, 86, 100, 112, 120, 128, 130, 169, 173, 178, 182, 205, 205, 218, 233, 236, 251, 256, 269, 273, 295, 304, 312, 315, 336, 354, 373, 384, 481, 576, 583, 589, 603, 611, 619, 719, 720, 724, 924, 928, 943, 1227, 1236, 1264, 1288, 1333, 1335], "ζ = 1/2*": [5, 46, 46, 61, 64, 71, 72, 87, 90, 105, 109, 122, 132, 139, 147, 148, 169, 189, 198, 205, 221, 237, 247, 252, 259, 273, 276, 289, 296, 311, 326, 335, 356, 375, 387, 476, 572, 583, 589, 606, 611, 622, 719, 720, 724, 925, 926, 944, 1226, 1238, 1246, 1297, 1340, 1341], "ζ = 1": [37, 41, 52, 55, 55, 73, 80, 82, 90, 92, 102, 118, 124, 136, 155, 156, 183, 187, 198, 214, 221, 238, 242, 244, 259, 261, 283, 286, 297, 309, 321, 347, 355, 373, 403, 461, 573, 581, 596, 597, 608, 625, 719, 722, 724, 923, 928, 943, 1230, 1245, 1246, 1299, 1321, 1339]}, "(0, ζ, 0)": {"ζ = 0": [-36, 0, 0, 0, 65, 73, 80, 83, 86, 102, 111, 120, 125, 130, 170, 172, 177, 203, 205, 213, 219, 224, 244, 246, 252, 266, 292, 293, 296, 305, 315, 340, 352, 373, 400, 460, 577, 582, 590, 601, 611, 618, 720, 721, 724, 924, 928, 943, 1219, 1250, 1262, 1295, 1309, 1338], "ζ = 1/2*": [11, 24, 34, 51, 66, 68, 75, 80, 86, 93, 111, 117, 125, 138, 158, 166, 181, 195, 200, 214, 219, 235, 242, 244, 255, 266, 284, 291, 295, 308, 318, 344, 354, 373, 402, 460, 576, 580, 595, 598, 610, 622, 719, 722, 724, 923, 928, 943, 1223, 1248, 1255, 1297, 1316, 1338], "ζ = 1": [37, 41, 52, 55, 55, 73, 80, 82, 90, 92, 102, 118, 124, 136, 155, 156, 183, 187, 198, 214, 221, 238, 242, 244, 259, 261, 283, 286, 297, 309, 321, 347, 355, 373, 403, 461, 573, 581, 596, 597, 608, 625, 719, 722, 724, 923, 928, 943, 1230, 1245, 1246, 1299, 1321, 1339]}, "(0, 0, ζ)": {"ζ = 0": [-38, 0, 0, 0, 69, 73, 80, 83, 86, 100, 112, 120, 130, 133, 169, 175, 182, 183, 205, 206, 215, 233, 236, 251, 264, 269, 287, 292, 304, 312, 315, 320, 343, 384, 414, 461, 576, 582, 589, 603, 611, 618, 719, 722, 739, 924, 928, 943, 1219, 1227, 1264, 1270, 1305, 1335], "ζ = 5/24*": [-51, 37, 47, 62, 85, 88, 95, 102, 105, 112, 121, 122, 134, 146, 156, 162, 171, 181, 199, 221, 224, 234, 250, 262, 266, 271, 290, 296, 304, 309, 322, 334, 339, 387, 440, 448, 576, 580, 586, 605, 609, 614, 726, 730, 743, 924, 924, 940, 1216, 1227, 1249, 1260, 1293, 1311], "ζ = 1/4*": [-50, 40, 54, 68, 86, 93, 96, 105, 111, 115, 124, 131, 136, 147, 153, 158, 172, 181, 197, 224, 225, 233, 253, 261, 270, 276, 291, 297, 303, 309, 327, 338, 339, 387, 441, 450, 577, 579, 585, 606, 609, 613, 728, 732, 746, 924, 924, 939, 1214, 1227, 1245, 1255, 1290, 1302], "ζ = 1/2": [-13, 69, 72, 86, 89, 91, 98, 111, 111, 120, 123, 127, 133, 153, 164, 167, 179, 193, 202, 208, 223, 240, 261, 264, 285, 286, 297, 301, 313, 320, 334, 339, 358, 384, 422, 474, 577, 579, 582, 606, 607, 608, 735, 737, 757, 921, 925, 936, 1211, 1224, 1237, 1238, 1267, 1279]}}, "density_of_states": {"bin_width_cm-1": 100, "percent_of_modes": [13, 19, 18, 11, 3, 6, 5, 6, 0, 6, 0, 0, 9, 2], "percent_imaginary": 1.6}, "mean_frequency_cm-1": null, "zero_point_energy_meV_per_atom": null, "vibrational_entropy_J_per_K_mol_atoms": null, "isochoric_heat_capacity_J_per_K_mol_atoms": null}, "structure": {"cell": {"a": 7.934, "b": 15.711, "c": 3.528, "beta": 100.12}, "sites": [["Gd", "2a", 0.0018, 0, -0.0058], ["Cd", "4b", 0.1435, 0.3874, 0.336], ["Cd", "4b", 0.2677, 0.1842, 0.6394], ["B", "2a", 0.3752, 0, 0.7082], ["B", "4b", 0.4579, 0.3036, 0.091], ["O", "2a", 0.2011, 0, 0.5849], ["O", "2a", 0.8224, 0, 0.4209], ["O", "4b", 0.0968, 0.1435, 0.0736], ["O", "4b", 0.298, 0.3255, 0.8963], ["O", "4b", 0.4614, 0.0764, 0.7691], ["O", "4b", 0.4797, 0.232, 0.3158]], "relaxed_in": "r²SCAN", "starting_structure": "a measured one from the Crystallography Open Database"}, "ground_state": {"method": "r²SCAN", "program": "our DFT code", "energy_above_hull_meV_per_atom": 6, "magnetic_order": "antiferromagnetic"}, "notes_on_the_results": {"notes": ["There are imaginary modes at 3 of the 6 wavevectors that were calculated. The lowest calculated mode is 41i cm⁻¹ at q = (1/2, 1/2, 1/2). It has 46% of its kinetic energy on O, 29% on Cd and 24% on Gd. O moves furthest. So the crystal would distort at 0 K, unless zero-point motion prevents it. Heat can make such a structure stable, which harmonic phonons can't show.", "The sums over the modes don't count as values, since they need every mode to be real. With every imaginary mode, which is 1.6% of all, taken as a real one of the same size, the sums over the zone give a mean frequency of 435 cm⁻¹, a zero-point energy of 81.0 meV per atom, and at 298 K an entropy of 21.7 and a heat capacity of 17.6 J/(K·mol of atoms). The lowest gap in the spectrum runs from 360 to 373 cm⁻¹.", "The forces are those of its calculated antiferromagnetic order at 0 K."]}, "run_times": {"this_property": ["Our DFT code, r²SCAN single point, 254 runs (spin-polarised): from 21 s (36 atoms, 40 k-points) to 2.3 min (72 atoms, 20 k-points) on 16 vCPUs, summing to 4.2 h.", "Our DFT code, PBEsol single point (36 atoms, 24 k-points, spin-polarised): 34 s on 4 vCPUs (AMD EPYC).", "Our DFT code, PBEsol single point (36 atoms, 96 k-points, spin-polarised): 33 s on 16 vCPUs (AMD EPYC).", "Our DFT code, PBEsol relaxation (36 atoms, 24 k-points, spin-polarised, 6 steps): 22 s on 16 vCPUs (AMD EPYC).", "Our DFT code, PBEsol single point with band energies, 3 runs (36 atoms, 96 k-points, spin-polarised): from 44 s (bands at 21 k-points) to 78 s (bands at 80 k-points) on 16 vCPUs (AMD EPYC), summing to 2.8 min.", "Our DFT code, PBEsol DFPT permittivity and Born charges with their ground state (36 atoms, 36 k-points, further k-points of its own for the field's response, spin-polarised): 2.4 min on 16 vCPUs (AMD EPYC).", "phonopy, phonon spectrum and thermal properties from given force constants (18 atoms): 11 s on 4 vCPUs (Intel Xeon).", "phonopy, phonon density of states from given force constants (18 atoms): 5 s on 4 vCPUs (Intel Xeon).", "phonopy, phonon dispersion from given force constants (18 atoms): 2 s on 4 vCPUs (Intel Xeon).", "Together these used 70 vCPU-hours."]}}